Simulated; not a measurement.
{"formula": "Ru4Al3B2", "space_group": "P4/mmm", "property": "surface energy and work function", "of": {"face": "(1 1 0)", "termination": "B, with RuAl2 at 0.24 Å beneath it as cut"}, "method": {"name": "r²SCAN on a slab", "program": "dft", "known_error": "In our r²SCAN tests, work functions were 0.2 eV too low on average and up to 0.7 (37 faces of 16 crystals), and five elements' mean surface energies within 21% of measurement; compounds' are untested."}, "notes": ["The surface stress is rough: in our test on one face of a metal, it went from 0.8 to 1.9 N/m with the mesh and the thickness.", "The slab is bare and stoichiometric. A learned potential (PET-OMat) chose its cut and starting positions, from which r²SCAN relaxed it. A reconstruction may have been missed, and no other thickness was tried."], "structure": {"cell": {"a": 8.484, "c": 2.926}, "sites": [["Ru", "4j", 0.3239, 0.3239, 0], ["Ru", "4l", 0.2551, 0, 0], ["Al", "1b", 0, 0, 0.5], ["Al", "1d", 0.5, 0.5, 0.5], ["Al", "4o", 0.1536, 0.5, 0.5], ["B", "4k", 0.1942, 0.1942, 0.5]], "relaxed_in": "r²SCAN", "starting_structure": "a calculated one from the Materials Project", "slab": {"atoms": 36, "thickness_A": 12.0, "surface_cell": {"a": 2.93, "b": 12.0, "gamma": 90.0}}}, "values": {"surface_energy_J_per_m2": 2.31, "work_function_eV": 4.93, "tensile_surface_stress_averaged_over_directions_N_per_m": 3.8, "outer_atoms_move_out_from_slab_middle_A": {"B": -0.21}}, "ground_state": {"method": "r²SCAN", "program": "dft", "energy_above_hull_meV_per_atom": 0, "magnetic_order": "none"}, "notes_on_the_results": {"notes": ["The cut breaks 22.8 Ru–Al (2.86 Å), 11.4 Al–B (2.62 Å), 11.4 Ru–B (2.14 Å), 11.4 Ru–Ru (2.81 Å) and 5.7 Al–Al (2.61 Å) bonds per nm², for the two new faces together."]}, "run_times": {"this_property": ["The learned potential PET-OMat, first guess at the structure, which DFT may not use (18 atoms): 9 s on 4 vCPUs (AMD EPYC).", "The learned potential PET-OMat, screening and relaxations of candidate slabs, 4 runs: from 57 s (at most 112 atoms, 1 face) to 3.6 min (at most 112 atoms, 8 faces) on 16 vCPUs, summing to 8.2 min.", "r²SCAN relaxation in a fixed cell, 3 runs (cell with vacuum, 6 steps): from 25 s (36 atoms, 52 k-points) to 86 s (108 atoms, 13 k-points) on 16 vCPUs (AMD EPYC), summing to 2.8 min.", "r²SCAN single point, 4 runs: from 18 s (18 atoms, 1,026 k-points) to 4.7 min (108 atoms, 38 k-points, cell with vacuum) on 16 vCPUs, summing to 6.8 min.", "r²SCAN single point, 5 runs: from 69 s (18 atoms, 1,045 k-points) to 5.0 min (36 atoms, 608 k-points) on 4 vCPUs, summing to 14 min.", "r²SCAN single point, 2 runs: 5 s (36 atoms, 684 k-points) and 8 s (108 atoms, 38 k-points, cell with vacuum) on one H100 GPU.", "r²SCAN relaxation in a fixed cell (36 atoms, 65 k-points, cell with vacuum, 6 steps): 1.9 min on 4 vCPUs (Intel Xeon 6975P-C).", "r²SCAN relaxation in a fixed cell, 2 runs (cell with vacuum): 61 s (72 atoms, 39 k-points, 5 steps) and 97 s (108 atoms, 13 k-points, 6 steps) on 16 vCPUs (AMD EPYC).", "Together these used 6.5 vCPU-hours and 13 s of an H100.", "These runs were for 6 cuts of its faces together."]}}